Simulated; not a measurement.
{"material": "amorphous Ti₀.₈Al₀.₂O₁.₉ on 3C-SiC", "family": "amorphous insulators on silicon, germanium and other cubic channels", "design": {"channel": "3C-SiC", "host": "Ti", "guest": "Al", "share": 0.2, "nitrogen": 0}, "what": "one periodic stack of amorphous Ti₀.₈Al₀.₂O₁.₉ and 3C-SiC(001), with two interfaces", "formula": "Al6Ti24C60O77Si70", "method": "A stack is periodic, with two abrupt interfaces on 3C-SiC(001), and has no native oxide, interlayer, hydrogen or fixed charge. Both of the channel's faces end in Si. The insulator has just enough extra anions to take the electrons of the faces' cut bonds. The insulator was melted and quenched between the faces by the learned potential PET-MAD, with every mass set to 25 u, under restraints that keep the channel whole, its back bonds free of anions, the anions apart and the film unpolarised. Then r²SCAN relaxed it for up to about eight steps at one k-point, with the channel's inner planes held, and lined up the two sides by the potentials at their atoms. The insulator's edges are medians over 6 cells of the glass alone, which PET-MAD quenched and r²SCAN relaxed. They are from PBE0 with 1/ε∞ of exact exchange, in one snapshot of PET-MAD's zero-point and 300 K vibrations. The channel's edges are HSE06's at r²SCAN's lattice, with the valence edge raised as spin–orbit coupling raises r²SCAN's. The code is our DFT code, but for the channel's lattice and spin–orbit shift and the glass's ε∞, which are VASP's.", "check_against_measurements": {"summary": "This method failed its check, against internal photoemission from one group on 12 channels and photoemission from seven groups on silicon. Between channels, a change in the insulator's conduction edge over the channel's valence edge was 0.68 eV off (root mean square), where 0.5 was allowed and predicting no change gives 0.70. A change of insulator was 0.69 eV off for electrons, against 0.64, and 0.87 for holes, against 0.92. Without silica, both were about twice as far off as predicting no change. Against internal photoemission, the conduction edges of insulators other than silica lay 0.5 eV too low on silicon, on average, and 0.5 eV too high on germanium. Barriers for holes were 0.7 eV too high on average, and Al₂O₃'s and HfO₂'s on silicon 0.9 to 2.3 eV too high. Nine of the alloy channels weren't compared, SiGe among them. The channel's gap, which the barrier for electrons subtracts, is unchecked, as are the density, the permittivity and the bonds.", "properties": {}}, "caveats": ["The potential feels no long-range field, and it sets where the ions near the interface end up, and so the interface's dipole. Melting eight pairs again in r²SCAN moved their mean barriers by up to 0.7 eV, and the standard errors leave that out.", "A stack has a gap if r²SCAN gives it over 0.3 eV at its one k-point. The others are averaged in, and the mean is unsound if they are the majority.", "By our own rule, a cell is partly crystallised if its cations' strongest Bragg peak is over half a perfect crystal's. Glassy ones have 0.15 to 0.4 of it, and some lie between.", "The hybrid's gaps of these glasses can miss those of real films by about 2 eV either way. Silica's is 9.9 eV against a measured 8.9 (Afanas'ev and Stesmans, 2000)."], "this_stack": {"electron_barrier_ev": -0.158, "hole_barrier_ev": 2.653, "r2scan_gap_at_one_k_point_ev": 0.787}, "mean_of_all_stacks": {"electron_barrier_ev": 0.821, "hole_barrier_ev": 1.677, "percent_with_a_gap": 100.0}, "partly_crystallised": false, "strongest_bragg_peak_of_the_cations": 0.38, "mean_atom_of_the_channel_faces": {"bonds_to_insulator_anions": 2.0, "bonds_to_insulator_cations": 0.0, "bonds_along_the_face": 0.0, "share_with_under_four_bonds": 0.0}, "largest_force_left_ev_angstrom": 0.09, "quench_ps": 13.8, "structure_from_learned_potential": {"lattice_angstrom": [[8.708, 4.354, 0.0], [-4.354, 8.708, 0.0], [0.0, 0.0, 32.491]], "sites_fractional": [["Si", 0.9979, 0.0023, 0.4007], ["Si", 0.2931, 0.097, 0.4], ["Si", 0.2193, 0.4054, 0.4052], ["Si", 0.5016, 0.5002, 0.3949], ["Si", 0.418, 0.8064, 0.3981], ["Si", 0.7052, 0.901, 0.3999], ["Si", 0.5802, 0.1938, 0.3982], ["Si", 0.8651, 0.2834, 0.4045], ["Si", 0.7714, 0.6033, 0.4037], ["Si", 0.1339, 0.707, 0.4051], ["C", 0.2444, 0.2532, 0.3699], ["C", 0.3514, 0.9521, 0.3667], ["C", 0.4536, 0.653, 0.3652], ["C", 0.5432, 0.3463, 0.365], ["C", 0.6463, 0.0478, 0.3668], ["C", 0.749, 0.7496, 0.3669], ["C", 0.8469, 0.4505, 0.3728], ["C", 0.9424, 0.1503, 0.368], ["C", 0.0531, 0.8459, 0.3707], ["C", 0.1558, 0.5497, 0.3712], ["Si", 0.0941, 0.2024, 0.3358], ["Si", 0.1998, 0.8993, 0.335], ["Si", 0.3003, 0.6003, 0.3343], ["Si", 0.3939, 0.2988, 0.3337], ["Si", 0.4994, 0.9998, 0.3336], ["Si", 0.6029, 0.7016, 0.333], ["Si", 0.6998, 0.3994, 0.3348], ["Si", 0.7972, 0.0988, 0.3342], ["Si", 0.9027, 0.7973, 0.3357], ["Si", 0.9996, 0.4997, 0.3378], ["C", 0.15, 0.05, 0.3015], ["C", 0.45, 0.15, 0.3015], ["C", 0.35, 0.45, 0.3015], ["C", 0.65, 0.55, 0.3015], ["C", 0.55, 0.85, 0.3015], ["C", 0.85, 0.95, 0.3015], ["C", 0.75, 0.25, 0.3015], ["C", 0.05, 0.35, 0.3015], ["C", 0.95, 0.65, 0.3015], ["C", 0.25, 0.75, 0.3015], ["Si", 0.0, 0.0, 0.268], ["Si", 0.3, 0.1, 0.268], ["Si", 0.2, 0.4, 0.268], ["Si", 0.5, 0.5, 0.268], ["Si", 0.4, 0.8, 0.268], ["Si", 0.7, 0.9, 0.268], ["Si", 0.6, 0.2, 0.268], ["Si", 0.9, 0.3, 0.268], ["Si", 0.8, 0.6, 0.268], ["Si", 0.1, 0.7, 0.268], ["C", 0.25, 0.25, 0.2345], ["C", 0.35, 0.95, 0.2345], ["C", 0.45, 0.65, 0.2345], ["C", 0.55, 0.35, 0.2345], ["C", 0.65, 0.05, 0.2345], ["C", 0.75, 0.75, 0.2345], ["C", 0.85, 0.45, 0.2345], ["C", 0.95, 0.15, 0.2345], ["C", 0.05, 0.85, 0.2345], ["C", 0.15, 0.55, 0.2345], ["Si", 0.1, 0.2, 0.201], ["Si", 0.2, 0.9, 0.201], ["Si", 0.3, 0.6, 0.201], ["Si", 0.4, 0.3, 0.201], ["Si", 0.5, 1.0, 0.201], ["Si", 0.6, 0.7, 0.201], ["Si", 0.7, 0.4, 0.201], ["Si", 0.8, 0.1, 0.201], ["Si", 0.9, 0.8, 0.201], ["Si", 1.0, 0.5, 0.201], ["C", 0.15, 0.05, 0.1675], ["C", 0.45, 0.15, 0.1675], ["C", 0.35, 0.45, 0.1675], ["C", 0.65, 0.55, 0.1675], ["C", 0.55, 0.85, 0.1675], ["C", 0.85, 0.95, 0.1675], ["C", 0.75, 0.25, 0.1675], ["C", 0.05, 0.35, 0.1675], ["C", 0.95, 0.65, 0.1675], ["C", 0.25, 0.75, 0.1675], ["Si", 0.0, 0.0, 0.134], ["Si", 0.3, 0.1, 0.134], ["Si", 0.2, 0.4, 0.134], ["Si", 0.5, 0.5, 0.134], ["Si", 0.4, 0.8, 0.134], ["Si", 0.7, 0.9, 0.134], ["Si", 0.6, 0.2, 0.134], ["Si", 0.9, 0.3, 0.134], ["Si", 0.8, 0.6, 0.134], ["Si", 0.1, 0.7, 0.134], ["C", 0.25, 0.25, 0.1005], ["C", 0.35, 0.95, 0.1005], ["C", 0.45, 0.65, 0.1005], ["C", 0.55, 0.35, 0.1005], ["C", 0.65, 0.05, 0.1005], ["C", 0.75, 0.75, 0.1005], ["C", 0.85, 0.45, 0.1005], ["C", 0.95, 0.15, 0.1005], ["C", 0.05, 0.85, 0.1005], ["C", 0.15, 0.55, 0.1005], ["Si", 0.1001, 0.2002, 0.0637], ["Si", 0.2028, 0.9003, 0.0673], ["Si", 0.3001, 0.5949, 0.0672], ["Si", 0.3955, 0.2953, 0.0645], ["Si", 0.4995, 0.9994, 0.0664], ["Si", 0.5999, 0.7005, 0.068], ["Si", 0.6986, 0.4024, 0.0672], ["Si", 0.8021, 0.1054, 0.0657], ["Si", 0.899, 0.8071, 0.0678], ["Si", 0.9972, 0.5019, 0.067], ["C", 0.1582, 0.0453, 0.031], ["C", 0.4478, 0.1441, 0.0299], ["C", 0.3428, 0.4448, 0.0305], ["C", 0.6472, 0.5529, 0.0342], ["C", 0.5536, 0.848, 0.0344], ["C", 0.854, 0.9567, 0.032], ["C", 0.7477, 0.2571, 0.0322], ["C", 0.0403, 0.3551, 0.03], ["C", 0.9475, 0.6581, 0.0363], ["C", 0.254, 0.747, 0.0361], ["Si", 0.0128, 0.9849, 0.9975], ["Si", 0.3127, 0.0632, 0.9925], ["Si", 0.1791, 0.4244, 0.9945], ["Si", 0.5002, 0.4936, 0.0005], ["Si", 0.4075, 0.7797, 0.0027], ["Si", 0.6993, 0.9083, 0.0008], ["Si", 0.6002, 0.2008, 0.9991], ["Si", 0.8771, 0.3371, 0.9957], ["Si", 0.7946, 0.6241, 0.0031], ["Si", 0.0999, 0.7062, 0.0048], ["O", 0.8459, 0.4936, 0.9768], ["O", 0.8745, 0.1596, 0.5826], ["O", 0.7642, 0.717, 0.8058], ["O", 0.3102, 0.8395, 0.7373], ["O", 0.1707, 0.6862, 0.5826], ["O", 0.6175, 0.1414, 0.7991], ["O", 0.4546, 0.6393, 0.9768], ["Ti", 0.3317, 0.4982, 0.6936], ["Al", 0.5876, 0.4517, 0.7555], ["O", 0.4382, 0.1472, 0.4232], ["Ti", 0.1466, 0.7899, 0.715], ["O", 0.6504, 0.6069, 0.7347], ["Ti", 0.51, 0.96, 0.5688], ["O", 0.6495, 0.0523, 0.9763], ["O", 0.33, 0.0559, 0.6656], ["O", 0.1721, 0.7974, 0.6597], ["O", 0.8944, 0.4879, 0.7844], ["O", 0.5804, 0.1487, 0.5562], ["O", 0.1734, 0.388, 0.4538], ["O", 0.7129, 0.243, 0.4238], ["O", 0.1308, 0.38, 0.7698], ["Ti", 0.0624, 0.148, 0.5742], ["O", 0.6968, 0.3857, 0.581], ["Ti", 0.7103, 0.1841, 0.5996], ["O", 0.8548, 0.4847, 0.8736], ["O", 0.4281, 0.6163, 0.5], ["O", 0.7123, 0.2794, 0.6488], ["O", 0.7754, 0.9369, 0.7552], ["Ti", 0.1557, 0.4911, 0.5844], ["O", 0.0074, 0.0835, 0.9592], ["Ti", 0.8622, 0.308, 0.8976], ["O", 0.6694, 0.3073, 0.7351], ["O", 0.0637, 0.2067, 0.5227], ["O", 0.8429, 0.2681, 0.9514], ["O", 0.2713, 0.3234, 0.6894], ["O", 0.3855, 0.2974, 0.8312], ["O", 0.4337, 0.7961, 0.5917], ["Ti", 0.5724, 0.2695, 0.8356], ["O", 0.8493, 0.9558, 0.4228], ["Ti", 0.3503, 0.0156, 0.7216], ["Ti", 0.0192, 0.5036, 0.7422], ["O", 0.558, 0.8592, 0.5273], ["O", 0.9742, 0.7763, 0.5219], ["O", 0.8824, 0.7414, 0.5996], ["O", 0.9579, 0.2744, 0.4435], ["O", 0.71, 0.7875, 0.6853], ["O", 0.627, 0.4398, 0.81], ["O", 0.0214, 0.2274, 0.8876], ["O", 0.5221, 0.4649, 0.677], ["O", 0.9771, 0.4757, 0.5901], ["O", 0.2828, 0.7612, 0.4237], ["Ti", 0.298, 0.3137, 0.7809], ["O", 0.5386, 0.0366, 0.7213], ["O", 0.559, 0.8529, 0.4229], ["O", 0.2546, 0.5238, 0.6375], ["Ti", 0.7983, 0.5533, 0.5844], ["O", 0.4093, 0.3174, 0.5085], ["Al", 0.1233, 0.1876, 0.9322], ["Ti", 0.9335, 0.6481, 0.486], ["O", 0.7032, 0.6272, 0.5418], ["O", 0.0712, 0.6507, 0.4471], ["O", 0.4577, 0.5285, 0.5823], ["O", 0.7472, 0.7634, 0.977], ["O", 0.551, 0.3494, 0.9757], ["O", 0.9234, 0.4342, 0.7006], ["O", 0.2849, 0.127, 0.9479], ["Ti", 0.4014, 0.2287, 0.5583], ["O", 0.0534, 0.8356, 0.9772], ["O", 0.1479, 0.0481, 0.4231], ["O", 0.084, 0.9695, 0.5774], ["O", 0.2203, 0.2864, 0.5873], ["O", 0.344, 0.0571, 0.5578], ["Ti", 0.3224, 0.4644, 0.49], ["O", 0.6606, 0.9775, 0.61], ["O", 0.109, 0.9842, 0.7182], ["O", 0.8548, 0.1519, 0.7115], ["Al", 0.7917, 0.3143, 0.6955], ["O", 0.6831, 0.5969, 0.6301], ["Ti", 0.557, 0.4307, 0.6199], ["Ti", 0.683, 0.1008, 0.7479], ["O", 0.1471, 0.5792, 0.9772], ["O", 0.3094, 0.1459, 0.7591], ["Al", 0.0291, 0.3393, 0.4883], ["O", 0.6305, 0.537, 0.4228], ["Ti", 0.7889, 0.5424, 0.8251], ["Ti", 0.9975, 0.072, 0.6836], ["O", 0.9105, 0.9481, 0.6529], ["O", 0.4535, 0.2658, 0.6164], ["Ti", 0.304, 0.7141, 0.6288], ["O", 0.9686, 0.7136, 0.7374], ["O", 0.4243, 0.6909, 0.6728], ["O", 0.6938, 0.247, 0.876], ["O", 0.3718, 0.4607, 0.4243], ["Al", 0.6, 0.64, 0.6816], ["Ti", 0.7742, 0.846, 0.6357], ["Ti", 0.2755, 0.2165, 0.6449], ["O", 0.1586, 0.3485, 0.952], ["Al", 0.0319, 0.8014, 0.5714], ["O", 0.1871, 0.5921, 0.7191], ["Ti", 0.5198, 0.6746, 0.5445], ["Ti", 0.785, 0.7567, 0.7508], ["O", 0.8134, 0.6872, 0.4444], ["O", 0.4072, 0.4414, 0.7513], ["O", 0.3642, 0.9107, 0.9756], ["O", 0.9226, 0.4752, 0.5034], ["O", 0.0833, 0.1735, 0.6432], ["O", 0.1866, 0.4752, 0.5279]]}, "structure_after_r2scan": {"lattice_angstrom": [[8.708, 4.354, 0.0], [-4.354, 8.708, 0.0], [0.0, 0.0, 32.491]], "sites_fractional": [["Si", 0.9994, 0.0002, 0.4014], ["Si", 0.295, 0.0969, 0.4002], ["Si", 0.2239, 0.4013, 0.4039], ["Si", 0.5072, 0.5019, 0.3936], ["Si", 0.4174, 0.8054, 0.3988], ["Si", 0.7048, 0.9016, 0.4003], ["Si", 0.583, 0.1942, 0.3985], ["Si", 0.8673, 0.2903, 0.4062], ["Si", 0.7747, 0.6026, 0.4033], ["Si", 0.1362, 0.7012, 0.4052], ["C", 0.2477, 0.2514, 0.3694], ["C", 0.352, 0.9511, 0.3675], ["C", 0.4544, 0.654, 0.3653], ["C", 0.5461, 0.3461, 0.3651], ["C", 0.6472, 0.0481, 0.3674], ["C", 0.7498, 0.7502, 0.3677], ["C", 0.8478, 0.4513, 0.3726], ["C", 0.9447, 0.1526, 0.3703], ["C", 0.0541, 0.8434, 0.3716], ["C", 0.158, 0.5468, 0.371], ["Si", 0.0953, 0.2023, 0.3359], ["Si", 0.2005, 0.8987, 0.3353], ["Si", 0.3017, 0.6001, 0.334], ["Si", 0.3965, 0.2989, 0.3334], ["Si", 0.4999, 0.9998, 0.3339], ["Si", 0.6036, 0.7022, 0.333], ["Si", 0.7013, 0.3996, 0.3346], ["Si", 0.7988, 0.1001, 0.335], ["Si", 0.9029, 0.7973, 0.3359], ["Si", 0.0004, 0.4993, 0.3374], ["C", 0.15, 0.05, 0.3015], ["C", 0.45, 0.15, 0.3015], ["C", 0.35, 0.45, 0.3015], ["C", 0.65, 0.55, 0.3015], ["C", 0.55, 0.85, 0.3015], ["C", 0.85, 0.95, 0.3015], ["C", 0.75, 0.25, 0.3015], ["C", 0.05, 0.35, 0.3015], ["C", 0.95, 0.65, 0.3015], ["C", 0.25, 0.75, 0.3015], ["Si", 0.0, 0.0, 0.268], ["Si", 0.3, 0.1, 0.268], ["Si", 0.2, 0.4, 0.268], ["Si", 0.5, 0.5, 0.268], ["Si", 0.4, 0.8, 0.268], ["Si", 0.7, 0.9, 0.268], ["Si", 0.6, 0.2, 0.268], ["Si", 0.9, 0.3, 0.268], ["Si", 0.8, 0.6, 0.268], ["Si", 0.1, 0.7, 0.268], ["C", 0.25, 0.25, 0.2345], ["C", 0.35, 0.95, 0.2345], ["C", 0.45, 0.65, 0.2345], ["C", 0.55, 0.35, 0.2345], ["C", 0.65, 0.05, 0.2345], ["C", 0.75, 0.75, 0.2345], ["C", 0.85, 0.45, 0.2345], ["C", 0.95, 0.15, 0.2345], ["C", 0.05, 0.85, 0.2345], ["C", 0.15, 0.55, 0.2345], ["Si", 0.1, 0.2, 0.201], ["Si", 0.2, 0.9, 0.201], ["Si", 0.3, 0.6, 0.201], ["Si", 0.4, 0.3, 0.201], ["Si", 0.5, 1.0, 0.201], ["Si", 0.6, 0.7, 0.201], ["Si", 0.7, 0.4, 0.201], ["Si", 0.8, 0.1, 0.201], ["Si", 0.9, 0.8, 0.201], ["Si", 1.0, 0.5, 0.201], ["C", 0.15, 0.05, 0.1675], ["C", 0.45, 0.15, 0.1675], ["C", 0.35, 0.45, 0.1675], ["C", 0.65, 0.55, 0.1675], ["C", 0.55, 0.85, 0.1675], ["C", 0.85, 0.95, 0.1675], ["C", 0.75, 0.25, 0.1675], ["C", 0.05, 0.35, 0.1675], ["C", 0.95, 0.65, 0.1675], ["C", 0.25, 0.75, 0.1675], ["Si", 0.0, 0.0, 0.134], ["Si", 0.3, 0.1, 0.134], ["Si", 0.2, 0.4, 0.134], ["Si", 0.5, 0.5, 0.134], ["Si", 0.4, 0.8, 0.134], ["Si", 0.7, 0.9, 0.134], ["Si", 0.6, 0.2, 0.134], ["Si", 0.9, 0.3, 0.134], ["Si", 0.8, 0.6, 0.134], ["Si", 0.1, 0.7, 0.134], ["C", 0.25, 0.25, 0.1005], ["C", 0.35, 0.95, 0.1005], ["C", 0.45, 0.65, 0.1005], ["C", 0.55, 0.35, 0.1005], ["C", 0.65, 0.05, 0.1005], ["C", 0.75, 0.75, 0.1005], ["C", 0.85, 0.45, 0.1005], ["C", 0.95, 0.15, 0.1005], ["C", 0.05, 0.85, 0.1005], ["C", 0.15, 0.55, 0.1005], ["Si", 0.1004, 0.2001, 0.0641], ["Si", 0.2029, 0.8999, 0.0676], ["Si", 0.2998, 0.5948, 0.0674], ["Si", 0.396, 0.2955, 0.065], ["Si", 0.4999, 0.9988, 0.0668], ["Si", 0.6, 0.7003, 0.0682], ["Si", 0.6992, 0.4022, 0.0672], ["Si", 0.8025, 0.105, 0.0658], ["Si", 0.8994, 0.8064, 0.068], ["Si", 0.9973, 0.5015, 0.0671], ["C", 0.1587, 0.0453, 0.0319], ["C", 0.4487, 0.1439, 0.0312], ["C", 0.3428, 0.4444, 0.0311], ["C", 0.6471, 0.5528, 0.0348], ["C", 0.5537, 0.8477, 0.035], ["C", 0.8545, 0.9562, 0.0325], ["C", 0.7494, 0.2564, 0.0321], ["C", 0.0412, 0.3546, 0.0304], ["C", 0.9474, 0.6573, 0.0367], ["C", 0.2536, 0.7467, 0.0367], ["Si", 0.0136, 0.9842, 0.9989], ["Si", 0.3152, 0.0629, 0.995], ["Si", 0.181, 0.4239, 0.9957], ["Si", 0.5002, 0.4936, 0.0016], ["Si", 0.4074, 0.7794, 0.0038], ["Si", 0.6996, 0.9077, 0.0019], ["Si", 0.5996, 0.2003, 0.0003], ["Si", 0.8797, 0.3374, 0.9964], ["Si", 0.7941, 0.6236, 0.0041], ["Si", 0.0998, 0.7055, 0.0056], ["O", 0.8432, 0.4927, 0.9778], ["O", 0.9425, 0.1287, 0.5859], ["O", 0.8263, 0.6929, 0.7975], ["O", 0.3805, 0.8128, 0.7322], ["O", 0.2311, 0.662, 0.5774], ["O", 0.7026, 0.1112, 0.7927], ["O", 0.4545, 0.639, 0.9781], ["Ti", 0.4017, 0.473, 0.687], ["Al", 0.6599, 0.4214, 0.7466], ["O", 0.4398, 0.1487, 0.4236], ["Ti", 0.2169, 0.762, 0.7103], ["O", 0.7231, 0.5775, 0.7274], ["Ti", 0.576, 0.9355, 0.5616], ["O", 0.6503, 0.0521, 0.9777], ["O", 0.4111, 0.0272, 0.6597], ["O", 0.2428, 0.7734, 0.6549], ["O", 0.9719, 0.4631, 0.7815], ["O", 0.6489, 0.1242, 0.5501], ["O", 0.1936, 0.3653, 0.4531], ["O", 0.7159, 0.2412, 0.4248], ["O", 0.2003, 0.3447, 0.763], ["Ti", 0.1263, 0.1252, 0.5698], ["O", 0.7685, 0.36, 0.5739], ["Ti", 0.7721, 0.1519, 0.5958], ["O", 0.8888, 0.4744, 0.8695], ["O", 0.464, 0.5916, 0.4973], ["O", 0.7741, 0.2573, 0.6427], ["O", 0.8648, 0.912, 0.7489], ["Ti", 0.2184, 0.4637, 0.5812], ["O", 0.011, 0.0833, 0.9605], ["Ti", 0.887, 0.3012, 0.8968], ["O", 0.7463, 0.2772, 0.7282], ["O", 0.0952, 0.1965, 0.5206], ["O", 0.8581, 0.2731, 0.9501], ["O", 0.3414, 0.2966, 0.682], ["O", 0.4517, 0.2642, 0.8205], ["O", 0.5005, 0.7709, 0.5853], ["Ti", 0.6382, 0.242, 0.8267], ["O", 0.8502, 0.9534, 0.4239], ["Ti", 0.4406, 0.9802, 0.7142], ["Ti", 0.0892, 0.4742, 0.7374], ["O", 0.6147, 0.8363, 0.5193], ["O", 0.017, 0.7762, 0.5152], ["O", 0.9496, 0.7029, 0.5901], ["O", 0.9468, 0.316, 0.4479], ["O", 0.7797, 0.7619, 0.6794], ["O", 0.6959, 0.4105, 0.8011], ["O", 0.0422, 0.2162, 0.8877], ["O", 0.5908, 0.4396, 0.671], ["O", 0.045, 0.4375, 0.5928], ["O", 0.2827, 0.7582, 0.4251], ["Ti", 0.3688, 0.2803, 0.7707], ["O", 0.626, 0.9966, 0.7157], ["O", 0.559, 0.8522, 0.4237], ["O", 0.3226, 0.5021, 0.6322], ["Ti", 0.8798, 0.5146, 0.5694], ["O", 0.4556, 0.2982, 0.5038], ["Al", 0.1323, 0.1843, 0.935], ["Ti", 0.9441, 0.6443, 0.4862], ["O", 0.7573, 0.6106, 0.5337], ["O", 0.0753, 0.6299, 0.4466], ["O", 0.5248, 0.5047, 0.5767], ["O", 0.7468, 0.7629, 0.9782], ["O", 0.5511, 0.3492, 0.9774], ["O", 0.995, 0.4053, 0.6956], ["O", 0.2932, 0.1297, 0.9506], ["Ti", 0.471, 0.2061, 0.5525], ["O", 0.0536, 0.8354, 0.9785], ["O", 0.1486, 0.0503, 0.4241], ["O", 0.1509, 0.9461, 0.5702], ["O", 0.2871, 0.2608, 0.5821], ["O", 0.4106, 0.0345, 0.5544], ["Ti", 0.3605, 0.441, 0.4852], ["O", 0.727, 0.9463, 0.6036], ["O", 0.1599, 0.9464, 0.7134], ["O", 0.927, 0.1214, 0.7012], ["Al", 0.8655, 0.2857, 0.6879], ["O", 0.7488, 0.5769, 0.6235], ["Ti", 0.6339, 0.415, 0.6132], ["Ti", 0.7679, 0.0713, 0.7417], ["O", 0.1469, 0.5779, 0.9783], ["O", 0.386, 0.1112, 0.7488], ["Al", 0.0568, 0.3373, 0.4892], ["O", 0.6331, 0.5385, 0.4229], ["Ti", 0.8495, 0.5202, 0.8182], ["Ti", 0.0639, 0.0289, 0.6743], ["O", 0.9778, 0.9018, 0.6439], ["O", 0.524, 0.2446, 0.61], ["Ti", 0.3703, 0.6907, 0.6228], ["O", 0.0397, 0.6813, 0.7325], ["O", 0.4929, 0.6672, 0.6669], ["O", 0.7265, 0.2267, 0.8731], ["O", 0.377, 0.4611, 0.4231], ["Al", 0.6697, 0.6145, 0.6749], ["Ti", 0.8371, 0.8024, 0.627], ["Ti", 0.3508, 0.1865, 0.6384], ["O", 0.1614, 0.348, 0.953], ["Al", 0.0953, 0.7788, 0.5634], ["O", 0.2591, 0.5632, 0.7148], ["Ti", 0.5749, 0.6517, 0.5376], ["Ti", 0.8574, 0.7303, 0.7433], ["O", 0.8221, 0.6767, 0.4456], ["O", 0.4789, 0.4116, 0.7436], ["O", 0.3641, 0.9109, 0.9772], ["O", 0.9662, 0.4759, 0.5161], ["O", 0.1618, 0.1331, 0.6372], ["O", 0.2286, 0.4504, 0.5246]]}, "definitions": "The barrier for holes is the channel's valence edge less the insulator's, and that for electrons is the insulator's conduction edge less the channel's. By our own rule, the glass's valence edge passes over one filled level for every 20 anions, which in oxides usually puts it 0.2 to 0.7 eV under the highest, and with nitrogen can put it further. Its conduction edge passes over up to as many empty levels that are spread over fewer than ten atoms.", "run_times": ["r²SCAN and HSE06 on the channel's crystal in our DFT code (8 atoms): 9 s on 16 vCPUs (AMD EPYC).", "melt, quench and vibrations of the glass with PET-MAD, 6 runs (116 atoms): 2,775 to 2,867 s each on 4 vCPUs (AMD EPYC).", "r²SCAN relaxation of the glass in our DFT code, 6 runs (116 atoms): 217 to 786 s each on 16 vCPUs (AMD EPYC, Intel Xeon).", "levels of the glass in our DFT code, once with HSE06 and twice with dielectric-dependent PBE0, 6 runs (116 atoms): 371 to 501 s each on 16 vCPUs (AMD EPYC, Intel Xeon).", "melt and quench of the insulator on the channel with PET-MAD, 10 runs (237 atoms): 844 to 1,895 s each on 16 vCPUs (AMD EPYC, Intel Xeon).", "r²SCAN relaxation of the stack in our DFT code, 10 runs (237 atoms): 111 to 315 s each on 16 vCPUs (AMD EPYC, Intel Xeon)."]}